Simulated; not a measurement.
{"fragment": "C2H5", "formula": "C2H5", "face": "θ-CuAl₂(101)", "about": "Part of a network of reactions for the thermal atomic layer deposition of CuAl2 on itself. The slab was cut from the crystal at rev-vdW-DF2's lattice (a = 6.044, c = 4.870 Å), and is 6.3 Å thick, with its lowest 42% of atoms held and Al and Cu outermost. In rev-vdW-DF2 its surface energy is 20% above that of the lowest face that was tried, (001), at chemical potentials midway between those of the film's equilibria with its two neighbouring solids. In rev-vdW-DF2's tests of this slab with Cl, CO and an adatom, a finer k-mesh than the energies' moved an energy of adsorption by up to 0.03 eV (2.5%), a wider cell (where the site was the same) by 0.01 eV (1.1%), and more held layers by 0.11 eV (10.4%), where the percentages are of those energies' mean size. By rev-vdW-DF2's static energies this ending would take up more Al even at the film's Al-poor limit, so a lone fragment here binds to a face that would probably be partly covered. The film is taken to be this form of the crystal, though it may grow in another, or be amorphous.", "method": "Plane-wave PAW DFT. rev-vdW-DF2 made the structures and vibrations, from starts that learned potentials proposed, and r²SCAN+rVV10, optB88-vdW and RPBE are single points on those structures. optB88-vdW is close kin to rev-vdW-DF2, so their agreement shows little, and RPBE has no dispersion, so it binds large fragments too weakly. A star marks what is adsorbed. Each fragment is alone in its cell on a clean face, where a film that grows is crowded and rough. Energies are electronic, with no zero-point energy unless they say so. The slab is Al48Cu24, with its lowest 30 atoms held, in a cell of 1.41 nm² by 22.5 Å, with a dipole correction. Its k-mesh is 2×2 shifted for structures and 3×3 shifted for energies, which are extrapolated from a Gaussian smearing of 0.2 eV. Each energy had a search for lower electronic states. rev-vdW-DF2's also tested for a magnet, and the other methods have spin only where it found one. Free molecules and solids were relaxed in rev-vdW-DF2 too, in cells and meshes of their own, and each method has one cutoff for them and the slab. Atoms count as bonded within 1.22 times the sum of their covalent radii plus 0.1 Å, and hollows of different stacking aren't told apart. Wavenumbers are with the slab held still, so by the reduced mass the stretch of a bond to one of its atoms is too low, by up to about half where that atom is much the lighter.", "search": "The learned potential PET-MAD relaxed 40 starts, which were made by docking it at random sites. It then tried 16 changes to the lowest. Another learned potential relaxed 96 more starts. DFT relaxed 4 of the proposed structures.", "known_errors": ["Against 9 binding energies of H, O and small molecules on Ru, Rh and Ir, derived from measurements, the mean absolute error was 0.33 eV (29% of the mean size) in rev-vdW-DF2, 0.49 (43%) in r²SCAN+rVV10, 0.33 (29%) in optB88-vdW and 0.29 (25%) in RPBE. In rev-vdW-DF2, all of them were too strong. RPBE's error is mostly that of NH₃ and two alkanes, which it binds too weakly or not at all. In rev-vdW-DF2, 7 differences between them of over 0.2 eV (0.61 on average) were 25% off, and 100% had the right sign. So rev-vdW-DF2 missed our pass mark (0.2 eV and 25%, with differences under 50% off and 85% right in sign). Trends between faces are barely tested. No measured case had a halogen, a precursor or a large ligand, or was on Mo or a compound.", "A random 75 early fragments were searched again, about three times as hard and from another seed. In rev-vdW-DF2 that found a state over 0.1 eV lower (3% of a mean formation energy) in 6 of them, by at most 0.8 eV. The larger ones among them had had about 50 to 65 starts on PET-MAD, where later ones have 112."], "first_starts_that_became_something_else_on_PET-MAD": {"C2H4* + H*": 1}, "formation_energy_eV": {"reaction": "2 CH4(g) → C2H5* + 1.5 H2(g)", "rev-vdW-DF2": 0.95, "r²SCAN+rVV10": 0.95, "optB88-vdW": 0.9, "RPBE": 1.5, "range": "0.60 eV, 56% of their mean size (0.05 eV without RPBE)", "signs": "agree"}, "in_rev-vdW-DF2": {"bonded": "C to 1 Al", "bonds_to_the_slab_Å": {"C1–Al(s)": [2.01]}, "own_bonds_Å": {"C1–H2": 1.11, "C1–H3": 1.11, "C1–C4": 1.53, "C4–H5": 1.1, "C4–H6": 1.1, "C4–H7": 1.1}, "bader_charge_e": -0.66, "bader_charges_e": {"C1": -0.64, "H2": -0.02, "H3": -0.0, "C4": 0.03, "H5": -0.02, "H6": -0.01, "H7": -0.0}, "work_function_eV": {"clean": 4.6, "with_it": 4.48}, "largest_move_of_a_slab_atom_Å": 0.11, "structure_Å": "C1 0.00 0.00 1.83; H2 0.62 -0.92 1.87; H3 0.68 0.82 2.13; C4 -1.19 -0.13 2.79; H5 -1.85 -0.96 2.50; H6 -1.80 0.79 2.80; H7 -0.85 -0.32 3.82; Al(s) -0.58 0.51 -0.03"}, "run_times": ["a search for a fragment's poses with the learned potential PET-MAD (79 atoms): 240 s on 16 vCPUs (AMD EPYC).", "relaxations with a learned potential, and not DFT (79 atoms): 16 s on one shared H100.", "rev-vdW-DF2 relaxation of a slab, 5 runs (72 to 79 atoms): 53 to 428 s each on 16 vCPUs (AMD EPYC, Intel Xeon).", "rev-vdW-DF2 single point on a slab, with a search for lower electronic states, 3 runs (72 to 79 atoms): 18 to 276 s each on 16 vCPUs (AMD EPYC, Intel Xeon).", "r²SCAN+rVV10 single point on a slab, with a search for lower electronic states, 2 runs (72 to 79 atoms): 152 to 175 s each on 16 vCPUs (Intel Xeon).", "optB88-vdW single point on a slab, with a search for lower electronic states, 2 runs (72 to 79 atoms): 28 to 35 s each on 16 vCPUs (AMD EPYC).", "RPBE single point on a slab, with a search for lower electronic states, 2 runs (72 to 79 atoms): 21 to 71 s each on 16 vCPUs (AMD EPYC, Intel Xeon).", "rev-vdW-DF2 force constants of an adsorbate by finite differences in the DFT code, 2 runs (79 atoms): 238 to 569 s each on 16 vCPUs (AMD EPYC, Intel Xeon)."]}